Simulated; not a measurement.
{"formula": "K4EuP2S8", "space_group": "Ibam", "property": "band gap", "method": {"name": "HSE06, without phonons or spin–orbit coupling", "program": "our DFT code", "known_error": "In our tests on three rock-salt chalcogenides of divalent europium, HSE06's gap was 1 to 1.5 eV narrower than the measured one, and we have no test on its other compounds."}, "notes": ["With divalent europium this gap depends on the code: VASP's is usually about 0.3 eV narrower than our DFT code's.", "HSE06's band edges were sought on its k-mesh, at points where the ground state's bands lie at or near their edges, and where its own levels pointed to a narrower gap. So a place that symmetry doesn't fix is usually taken from those bands, and is only rough.", "HSE06 with spin–orbit coupling isn't set up here for magnets.", "Coordinates of k are in the reciprocal axes of the conventional cell.", "The remaining notes are on the crystal's structure and ground state.", "r²SCAN can make the volume of a compound of divalent Eu 5% too small.", "r²SCAN puts europium's filled 4f states too high, so the real gap may be much wider than r²SCAN's.", "r²SCAN+rVV10 can choose the wrong magnetic order, or give one to a crystal that really has none."], "caution": "The crystal's structure or ground state is in some doubt; see the notes after the results.", "structure": {"cell": {"a": 8.722, "b": 17.993, "c": 9.676}, "sites": [["K", "8g", 0, 0.2425, 0.25], ["K", "8j", 0.122, 0.4175, 0], ["Eu", "4a", 0, 0, 0.25], ["P", "8j", 0.2042, 0.1292, 0], ["S", "8j", 0.0267, 0.8949, 0], ["S", "8j", 0.2457, 0.2403, 0], ["S", "16k", 0.2026, 0.4195, 0.3289]], "relaxed_in": "r²SCAN+rVV10", "starting_structure": "a measured one from the Crystallography Open Database"}, "values": {"band_gap_eV": 2.65, "gap_type": "direct", "valence_top_at": "near k = (0.33, 0, 0)", "conduction_bottom_at": "near k = (0.33, 0, 0)", "least_direct_gap_eV": 2.65, "band_gap_with_spin_orbit_eV": null}, "ground_state": {"method": "r²SCAN+rVV10", "program": "our DFT code", "energy_above_hull_meV_per_atom": 0, "band_gap_eV": 0.83, "magnetic_order": "ferromagnetic", "kind_of_order_is_decided_in_this_method": false}, "notes_on_the_results": {"notes": ["Both edges belong to the majority spin.", "The valence bands are as high at the zone-boundary point k = (0.5, 0.5, 0), to within 0.01 eV.", "The remaining notes are on the crystal's structure and ground state.", "The magnetic order is undecided, since the lowest states are too close to rank with confidence."]}, "run_times": {"this_property": ["Our DFT code, HSE06 single point with band energies (30 atoms, 16 k-points, bands at 5 k-points, spin-polarised): 90 s on 32 vCPUs (AMD EPYC)."]}}